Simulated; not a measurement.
{"formula": "Sr2PtN2", "space_group": "I4/mmm", "property": "electric field gradients and quadrupole couplings", "method": {"name": "r²SCAN", "program": "dft", "known_error": "In our tests on 74 crystals, none a known magnet or with a U, 83 quadrupole couplings lay typically 10% from the measured ones, but small ones can be far off, and in four salts with nearly degenerate d orbitals Fe's Mössbauer splittings were mostly 1.6 to 3 times too large."}, "notes": ["The gradients are for atoms at rest. Vzz is the tensor's principal value of largest size. A coupling is the size of eQVzz/h, for the isotope's tabulated quadrupole moment Q (Stone, IAEA, INDC(NDS)-0833, 2021).", "Spin–orbit coupling is left out, which can move the gradients at and beside Pt. In our tests it moved some heavy elements' by next to nothing, and Bi's in Bi₂Se₃ by over half.", "The gradients are those of the magnetic state, whose order, uneven filling of the orbitals or slight distortion can give a site a gradient or an asymmetry that the structure's symmetry forbids. Where it makes a site's atoms differ, the largest is given. An NQR line leaves out the hyperfine field of that order, which would split it.", "The remaining notes are on the crystal's structure and ground state.", "The ground state's two gaps alone don't show whether spin–orbit coupling has inverted the bands.", "The magnetic orders were compared without spin–orbit coupling, which is strong on Pt, and can change which is lowest.", "r²SCAN can choose the wrong magnetic order, or give one to a crystal that really has none."], "caution": "The crystal's structure or ground state is in some doubt; see the notes after the results.", "values": {"sites": {"Sr": {"Vzz_1e21_V_per_m2": 4.23, "asymmetry": 0.08, "isotope": "87Sr", "quadrupole_coupling_size_MHz": 31.2, "highest_NQR_line_MHz": 5.2}, "Pt": {"Vzz_1e21_V_per_m2": null}, "N": {"Vzz_1e21_V_per_m2": -2.64, "asymmetry": 0.06, "Vzz_axis": "along c (towards a neighbouring Pt)", "isotope": "14N", "quadrupole_coupling_size_MHz": 1.31, "highest_NQR_line_MHz": 0.997}}}, "structure": {"cell": {"a": 3.859, "c": 12.813}, "sites": [["Sr", "4e", 0, 0, 0.3516], ["Pt", "2a", 0, 0, 0], ["N", "4e", 0, 0, 0.1493]], "relaxed_in": "r²SCAN", "starting_structure": "a calculated one from the Materials Project"}, "ground_state": {"method": "r²SCAN", "program": "dft", "energy_above_hull_meV_per_atom": 5, "magnetic_order": "antiferromagnetic"}, "notes_on_the_results": {"notes": ["In 10²¹ V/m², Vzz comes out as −67.6 (asymmetry 0.01) at Pt. That isn't given as a value, since it's what is left of large parts that cancel, on which our codes have disagreed.", "By Löwdin's projections, N's p orbital along the axis of Vzz holds 1.46 electrons, and the two across it 1.34 each on average. These counts move charge from anions to cations, so they compare only between sites with like neighbours, and to about 0.03 electron. In our tests an imbalance of under 0.2 electron followed the gradient poorly.", "The remaining notes are on the crystal's structure and ground state.", "Without a U, the gap in r²SCAN of a compound with moments on an open d shell can be several times too narrow."]}, "run_times": {"this_property": ["r²SCAN single point with electric field gradients (10 atoms, 200 k-points, spin-polarised): 22 s on 4 vCPUs (AMD EPYC).", "r²SCAN single point (10 atoms, 200 k-points, spin-polarised): 26 s on 4 vCPUs (AMD EPYC).", "Together these used 3.2 vCPU-minutes."]}}